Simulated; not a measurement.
{"step": "SiIOCH(CH2N(CH3)2)(CH3)* → dmap* + SiI*", "abbreviations": {"dmap": "1-dimethylamino-2-propoxide, C5H12NO"}, "face": "δ-Ni₂Si(100)", "about": "Part of a network of reactions for the thermal atomic layer deposition of Ni2Si on itself. The slab was cut from the crystal at rev-vdW-DF2's lattice (a = 5.016, b = 3.715, c = 7.040 Å), and is 6.9 Å thick, with its lowest 44% of atoms held and Ni outermost. In rev-vdW-DF2 it had the lowest surface energy, by only 1 to 3%, of 57 endings of 9 low-index faces that aren't polar, each in its smallest cell, at chemical potentials midway between those of the film's equilibria with its two neighbouring solids. In rev-vdW-DF2's tests of this slab with Cl, CO and an adatom, a finer k-mesh than the energies' moved an energy of adsorption by up to 0.007 eV (0.5%), a wider cell (where the site was the same) by 0.009 eV (0.7%), and more held layers by 0.07 eV (5.0%), where the percentages are of those energies' mean size. The film is taken to be this form of the crystal, though it may grow in another, or be amorphous.", "method": "Plane-wave PAW DFT in our DFT code. rev-vdW-DF2 made the structures and vibrations, from starts that learned potentials proposed, and r²SCAN+rVV10, optB88-vdW and RPBE are single points on those structures. optB88-vdW is close kin to rev-vdW-DF2, so their agreement shows little, and RPBE has no dispersion, so it binds large fragments too weakly. A star marks what is adsorbed. Each fragment is alone in its cell on a clean face, where a film that grows is crowded and rough. Energies are electronic, with no zero-point energy unless they say so. The slab is Ni48Si24, with its lowest 32 atoms held, in a cell of 1.05 nm² by 25 Å, with a dipole correction. Its k-mesh is 2×2 shifted for structures and 3×3 for energies, which are extrapolated from a Gaussian smearing of 0.2 eV. Each energy had a search for lower electronic states. rev-vdW-DF2's also tested for a magnet, and the other methods have spin only where it found one. Wavenumbers are with the slab held still, so by the reduced mass the stretch of a bond to one of its atoms is too low, by up to about half where that atom is much the lighter. Reactants and products are each at their lowest found, and apart, from runs that aren't among those timed here. Atoms count as bonded within 1.22 times the sum of their covalent radii plus 0.1 Å, and hollows of different stacking aren't told apart.", "search": "The learned potential PET-MAD began 18 scans and 40 guesses with the bonds half made, and refined the lowest, which it also tried at 24 other places. Another learned potential climbed from 32 copies of the lowest tops. DFT tried 3 of the lowest paths, and a lower one may exist. Moves between sites and conformers are taken to be faster than the step. One calculator jumped between all these structures, which is the likely cause of any warning on its trajectory's energy.", "known_errors": ["Against 15 barriers of small molecules on Ru, Rh, Ir and NiAl, derived from measurements (three are those of functionals that match molecular beams, one of them RPBE), the mean absolute error was 0.41 eV (46% of the mean size) in rev-vdW-DF2, 0.50 (55%) in r²SCAN+rVV10, 0.35 (39%) in optB88-vdW and 0.16 (18%) in RPBE. On average rev-vdW-DF2 put the 7 from the gas 0.56 eV (77%) too low, the 5 splittings on the surface 0.29 eV (31%) too low and the 3 recombinations 0.28 eV (22%) too high. In rev-vdW-DF2, 29 differences between them of over 0.2 eV (0.87 on average) were 58% off, and 86% had the right sign. So rev-vdW-DF2 missed our pass mark (0.2 eV and 25%, with differences under 50% off and 85% right in sign). RPBE met it. Trends between faces are barely tested. No measured case had a halogen, a precursor or a large ligand, or was on Mo or a silicide.", "A random 162 steps were searched again on PET-MAD alone, about three times as hard and from another seed. In rev-vdW-DF2 its top was over 0.1 eV lower (about 14% of a typical barrier) in 24, and that much higher in 11. Only 10 of the lower ones were converged saddles that lead to the products, and those were at most 0.5 eV lower.", "As a test of the program alone, VASP made r²SCAN+rVV10 single points on the same structures for 1099 steps of smaller fragments without spin. Its barriers differed from our DFT code's by a mean 0.004 eV (0.6% of their mean size), and by at most 0.03."], "outcome": "The top is a saddle that was converged on DFT's forces, with a negative curvature along its mode. DFT relaxations from its two sides gave the structures before and after it. Those could stop at 0.05 eV/Å, so either may be a shelf and no true minimum.", "top_above_the_reactants_eV": {"rev-vdW-DF2": 0.99, "r²SCAN+rVV10": 0.99, "optB88-vdW": 1.04, "RPBE": 1.22, "range": "0.23 eV, 22% of their mean size (0.05 eV without RPBE)"}, "reaction_energy_eV": {"rev-vdW-DF2": 0.27, "r²SCAN+rVV10": 0.18, "optB88-vdW": 0.35, "RPBE": 0.47, "range": "0.29 eV, 91% of their mean size (0.17 eV without RPBE)", "signs": "agree"}, "rates": {"about": "By transition-state theory, at kT/h over the highest in free energy of the top and the two sides, with no tunnelling, diffusion or count of equivalent paths. Where two fragments meet, a constant is per site, and is to be multiplied by both coverages. The adsorbate's atoms vibrate harmonically on a rigid slab, with imaginary modes and those under 50 cm⁻¹ raised to that, which understates the entropy of what is loosely bound.", "°C": [200, 300, 400], "forward": {"rev-vdW-DF2_zero_point_change_to_the_top_eV": -0.04, "rev-vdW-DF2_prefactor_over_the_top_at_300_°C_per_s": "1.9e+12", "log10_rate_constant_per_s": {"rev-vdW-DF2": [2.1, 3.9, 5.2], "r²SCAN+rVV10": [2.1, 3.9, 5.2], "optB88-vdW": [1.6, 3.5, 4.8], "RPBE": [-0.3, 1.9, 3.5], "range": [2.4, 2.0, 1.7], "range_without_RPBE": [0.5, 0.4, 0.4]}}, "backward": {"rev-vdW-DF2_zero_point_change_to_the_top_eV": -0.02, "rev-vdW-DF2_prefactor_over_the_top_at_300_°C_per_s": "3.2e+12", "log10_rate_constant_per_s": {"rev-vdW-DF2": [4.9, 6.3, 7.2], "r²SCAN+rVV10": [4.0, 5.5, 6.5], "optB88-vdW": [5.3, 6.6, 7.5], "RPBE": [4.6, 6.0, 7.0], "range": [1.3, 1.1, 1.0], "range_without_RPBE": [1.3, 1.1, 1.0]}}}, "in_rev-vdW-DF2": {"apart": {"SiIOCH(CH2N(CH3)2)(CH3)*": "N to 1 Ni; Si to 2 Ni and 1 Si; I to 2 Ni", "dmap*": "O to 1 Ni and 1 Si; N to 1 Ni", "SiI*": "Si to 3 Ni and 1 Si; I to 2 Ni"}, "along_the_path": {"before": {"eV_against_the_top_on_the_structures_mesh": -0.47, "parting_O19–Si20_Å": 1.67, "bonded": "N to 1 Ni; Si to 3 Ni and 2 Si; I to 1 Ni"}, "top": {"eV_against_the_top_on_the_structures_mesh": 0.0, "parting_O19–Si20_Å": 2.55, "bonded": "N to 1 Ni; O to 1 Si; Si to 3 Ni and 1 Si; I to 1 Ni"}, "after": {"eV_against_the_top_on_the_structures_mesh": -0.78, "parting_O19–Si20_Å": 4.15, "bonded": "N to 1 Ni; O to 1 Ni and 1 Si; Si to 3 Ni and 1 Si; I to 2 Ni"}}, "at_the_top": {"bonds_to_the_slab_Å": {"N10–Ni(s)": [2.08], "O19–Si(s)": [1.76], "Si20–Ni(s)": [2.19, 2.24, 2.53], "Si20–Si(s)": [2.72], "I21–Ni(s)": [2.56]}, "own_bonds_Å": {"C1–C5": 1.52, "C5–C7": 1.55, "C7–N10": 1.51, "N10–C11": 1.48, "N10–C15": 1.49, "C5–O19": 1.45, "Si20–I21": 2.76}, "bader_charge_e": -0.38, "bader_charges_e": {"C1": 0.03, "C5": 0.45, "C7": 0.27, "N10": -0.91, "C11": 0.29, "C15": 0.28, "O19": -1.28, "Si20": 0.61, "I21": -0.29}, "work_function_eV": {"clean": 4.95, "with_it": 4.08}, "d_band_centre_of_the_bonded_atoms_when_clean_eV": -1.48, "largest_move_of_a_slab_atom_Å": 0.35, "wavenumbers_cm-1": "65i 27 38 65 88 102 120 158 177 192 211 229 232 255 284 299 324 335 344 392 436 461 496 583 816 850 877 900 959 994 1013 1077 1081 1104 1136 1161 1208 1255 1290 1300 1347 1359 1386 1409 1419 1426 1429 1431 1438 1444 1449 2869 2882 2887 2892 2941 2982 2988 2990 3009 3023 3031 3034", "structure_Å": "C1 0.00 0.00 3.21; H2 1.05 -0.16 2.90; H3 -0.04 0.87 3.88; H4 -0.34 -0.89 3.75; C5 -0.87 0.25 1.98; H6 -0.74 -0.59 1.27; C7 -2.37 0.39 2.34; H8 -2.81 1.22 1.76; H9 -2.46 0.64 3.41; N10 -3.25 -0.82 2.09; C11 -2.69 -2.02 2.75; H12 -3.39 -2.86 2.61; H13 -2.55 -1.84 3.83; H14 -1.73 -2.30 2.29; C15 -4.56 -0.52 2.71; H16 -4.45 -0.36 3.80; H17 -5.25 -1.36 2.53; H18 -5.00 0.38 2.25; O19 -0.36 1.45 1.35; Si20 2.10 2.07 1.17; I21 1.33 4.32 2.56; Ni(s) -3.65 -1.29 0.10; Si(s) -0.44 1.98 -0.32; Ni(s) 1.68 1.75 -1.30; Si(s) 3.31 3.41 -0.87; Ni(s) 3.74 1.16 0.04; Ni(s) 1.14 3.77 0.07"}}, "notes": ["Past the top further bonds part, to give dmap* + I* + Si*, so the path doesn't end at the equation's products, and any backward rate follows only from detailed balance."], "doubts": ["Some of these results are doubtful; see the notes after them."], "notes_on_the_results": {"doubts": ["SiI* is 0.16 eV higher in rev-vdW-DF2 in the lowest pose found with no bond past the usual limit."]}, "run_times": ["a search for a fragment's poses with the learned potential PET-MAD (93 atoms): 444 s on 16 vCPUs (AMD EPYC).", "a search for a step's saddles with the learned potential PET-MAD (93 atoms): 2,976 s on 16 vCPUs (Intel Xeon).", "rev-vdW-DF2 search for a saddle and its ends in our DFT code, with the learned potential PET-MAD choosing the steps, 2 runs (93 atoms): 574 to 1,495 s each on 16 vCPUs (AMD EPYC, Intel Xeon).", "rev-vdW-DF2 relaxation of a slab in our DFT code (72 atoms): 23 s on 16 vCPUs (AMD EPYC).", "rev-vdW-DF2 single point on a slab in our DFT code, with a search for lower electronic states, 3 runs (72 to 93 atoms): 17 to 267 s each on 16 vCPUs (AMD EPYC).", "r²SCAN+rVV10 single point on a slab in our DFT code, with a search for lower electronic states, 2 runs (72 to 93 atoms): 100 to 318 s each on 16 vCPUs (AMD EPYC, Intel Xeon).", "optB88-vdW single point on a slab in our DFT code, with a search for lower electronic states, 2 runs (72 to 93 atoms): 37 to 65 s each on 16 vCPUs (AMD EPYC).", "RPBE single point on a slab in our DFT code, with a search for lower electronic states, 2 runs (72 to 93 atoms): 30 to 158 s each on 16 vCPUs (AMD EPYC, Intel Xeon).", "searches for saddles and their ends with a learned potential, and not DFT (93 atoms): 27 s on one shared H100.", "rev-vdW-DF2 force constants of an adsorbate by finite differences in our DFT code, 4 runs (93 atoms): 451 to 1,153 s each on 16 vCPUs (AMD EPYC, Intel Xeon)."]}